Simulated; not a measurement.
{"formula": "HfFeSn", "space_group": "P-62m", "property": "plasma frequency and Fermi velocity", "method": {"name": "r²SCAN", "program": "The DFT code and BoltzTraP2 26.3.1", "known_error": "In our tests on 28 metals, its plasma frequencies missed the measured ones by 13% in the median and were mostly too high, most of all in the magnets Fe and FeSn, at 1.7 and 2.6 times the measured."}, "notes": ["BoltzTraP2 interpolated the bands from 300 irreducible k-points. The sums over the Fermi surface are at 300 K, without spin–orbit coupling, averaged over magnetic domains. The plasma frequency is Drude's, unscreened. All electrons are taken to have one mean free path λ, which isn't calculated. Correlations that make electrons heavier are left out.", "These are the figures of the magnetic order that is given, and can change much with that order.", "The remaining notes are on the crystal's structure and ground state.", "r²SCAN puts the magnetic metals Cr, Fe and Co too low in energy beside many of their compounds, so one that has been made can seem unstable, most of all where that element is among its competing phases.", "r²SCAN can give a metal moments that are too large, or that the real one lacks, and can choose the wrong order."], "caution": "The crystal's structure or ground state is in some doubt; see the notes after the results.", "values": {"plasma_frequency_eV": 1.84, "rms_fermi_velocity_1e5_m_per_s": 2.62, "resistivity_times_mean_free_path_1e-16_ohm_m2": 41.1, "lowest_plasma_frequency_eV": 1.13, "highest_plasma_frequency_eV": 2.76, "resistivity_times_mean_free_path_along_best_axis_1e-16_ohm_m2": 19.5, "resistivity_times_mean_free_path_along_worst_axis_1e-16_ohm_m2": 92.1}, "structure": {"cell": {"a": 7.305, "c": 3.448}, "sites": [["Hf", "3f", 0.3882, 0, 0], ["Fe", "1a", 0, 0, 0], ["Fe", "2d", "1/3", "2/3", 0.5], ["Sn", "3g", 0.727, 0, 0.5]], "relaxed_in": "r²SCAN", "starting_structure": "a guess, made by putting other elements into another crystal's structure, and relaxing or resizing it with learned potentials"}, "ground_state": {"method": "r²SCAN", "program": "dft", "energy_above_hull_meV_per_atom": 80, "magnetic_order": "antiferromagnetic"}, "notes_on_the_results": {"notes": ["The plasma frequency is 1.13 eV in the ab plane and 2.76 along c, with a root mean square of 1.84. On their own k-mesh, these sums have 0.34 states per eV and atom at the Fermi level.", "The resistivity times λ is 92.1 × 10⁻¹⁶ Ω m² in the ab plane and 19.5 along c, with a harmonic mean of 41.1.", "The remaining notes are on the crystal's structure and ground state.", "Another structure of this formula, one built by analogy with a form of HfFeSi, in space group Pnma, lies 23 meV per atom below the crystal.", "In its magnetic order, a distortion strains the crystal by up to 0.7% and shifts atoms by up to 0.05 Å, which is averaged out in the structure that is given."]}, "run_times": {"this_property": ["r²SCAN single point with band energies, 5 runs (18 atoms, 336 k-points, spin-polarised): from 81 s (bands at 54 k-points) to 4.3 min (bands at 320 k-points) on 16 vCPUs (AMD EPYC), summing to 15 min.", "BoltzTraP2, band interpolation and Boltzmann transport, 3 runs (18 atoms, 18 bands): from 4 s (54 irreducible k-points) to 5 s (300 irreducible k-points) on 4 vCPUs (AMD EPYC), summing to 13 s.", "Together these used 4.1 vCPU-hours."]}}